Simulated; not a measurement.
{"formula": "Y12Fe2In3", "space_group": "I4/mmm", "property": "relaxed structure and formation energy", "method": {"name": "r²SCAN", "program": "dft", "known_error": "On magnetic metals in our tests, it missed measured formation enthalpies by 0.08 eV per atom and volumes by 2% on average. Its competing phases and elements may have used any of our builds. Put on one zero, their energies agreed within 0.13 meV per atom in nine of ten, but about one magnetic run in fifty ended in another state."}, "notes": ["A learned potential took the relaxation's first steps, and DFT finished it. No distortion of lower symmetry was looked for, except any that an order of spins or orbitals brings, so the crystal may be unstable against one.", "The hull is built from a list of measured and predicted phases of these elements, in the same method. Most of those were relaxed by a learned potential and then loosely by DFT, which in a few left the potential's cell as it was.", "In our tests the cohesive energies of 22 transition metals missed by 0.4 eV per atom on average, and a compound carries its elements' errors in proportion.", "The states at the Fermi level are averaged over about 0.1 eV.", "A label such as Y1 counts that element's sites, in the structure's order.", "The formation energy is relative to hcp Y (ferromagnetic in r²SCAN, unlike the real metal; the moments lower that metal by about 40 meV per Y atom), ferromagnetic bcc Fe and tetragonal In.", "Our list of phases has no other structure of this formula, so none was compared.", "r²SCAN puts the magnetic metals Cr, Fe and Co too low in energy beside many of their compounds, so one that has been made can seem unstable, most of all where that element is among its competing phases. In our tests, the formation energies of CoSb, Co₂P, Zr₂Co, HfCo₂, FeGe, FeSi and Cr₃Si lay about 0.1 to 0.2 eV per atom above measured ones, but those of Pt's alloys with Cr or Fe (CrPt₃, FePt, FePt₃ and Fe₃Pt) lay about as far below.", "r²SCAN can give a metal moments that are too large, or that the real one lacks, and can choose the wrong order."], "caution": "Some of these results are doubtful; see the notes after them.", "values": {"formation_energy_eV_per_atom": -0.244, "energy_above_hull_meV_per_atom": 24, "cohesive_energy_eV_per_atom": 4.12, "band_gap_eV": 0.0, "states_at_fermi_level_per_eV_per_atom": 0.5, "unenhanced_sommerfeld_coefficient_mJ_per_K2_per_mol_of_atoms": 1.17, "density_g_per_cm3": 5.27, "volume_Å3_per_atom": 28.25, "magnetic_order": "antiferromagnetic", "kind_of_order_is_decided_in_this_method": true, "net_moment_μB_per_formula_unit": 0.0, "dimensions_of_bonding": 3, "is_polar": false, "nearest_neighbours_Å": {"Fe–Fe": 2.34, "Y–Fe": 2.91, "Y–In": 3.17}, "neighbours": {"Y1": "2 Fe at 2.91 Å (47° apart), 2 In at 3.55 Å and 10 Y (4 at 3.57, 4 at 3.68 and 2 at 3.77 Å)", "Y2": "1 Fe at 3.03 Å, 3 In (1 at 3.17, 1 at 3.19 and 1 at 3.87 Å) and 8 Y at 3.44 to 3.68 Å", "Fe": "1 Fe at 2.34 Å and 8 Y (4 at 2.91 and 4 at 3.03 Å)", "In1": "8 Y at 3.17 Å [cube]", "In2": "12 Y (4 at 3.19, 4 at 3.55 and 4 at 3.87 Å)"}, "shortest_distances_of_other_pairs_Å": {"Fe–In": 3.83}, "lowest_mixture_of_other_formulas": [{"formula": "Y2In", "space_group": "P6_3/mmc", "share_of_atoms": 0.502, "formation_energy_eV_per_atom": -0.495, "structure_is_from": "the Materials Project"}, {"formula": "Y", "share_of_atoms": 0.317}, {"formula": "Y6Fe13In", "space_group": "I4/mcm", "share_of_atoms": 0.181, "formation_energy_eV_per_atom": -0.111, "structure_is_by_analogy": true}], "energy_above_that_mixture_meV_per_atom": 24}, "structure": {"cell": {"a": 9.794, "c": 10.012}, "sites": [["Y", "8h", 0.3076, 0.3076, 0], ["Y", "16n", 0, 0.2483, 0.2026], ["Fe", "4e", 0, 0, 0.383], ["In", "2a", 0, 0, 0], ["In", "4c", 0, 0.5, 0]], "relaxed_in": "r²SCAN", "before_relaxation": {"source": "a guess, made by putting other elements into another crystal's structure, and relaxing or resizing it with learned potentials", "space_group": "I4/mmm", "cell": {"a": 9.789, "c": 10.01}, "sites": [["Y", "8h", 0.3039, 0.3039, 0], ["Y", "16n", 0, 0.2485, 0.2083], ["Fe", "4e", 0, 0, 0.3843], ["In", "2a", 0, 0, 0], ["In", "4c", 0, 0.5, 0]]}}, "notes_on_the_results": {"notes": ["The relaxed crystal is itself among the listed phases, one built by analogy with a form of Ho₁₂Fe₂In₃.", "In its magnetic order, a distortion strains the crystal by up to 0.2%, which is averaged out in the structure that is given."]}, "run_times": {"relaxation_and_ground_state": ["The learned potential PET-OMat, first guess at the structure, which DFT may not use (17 atoms): 13 s on 4 vCPUs (AMD EPYC).", "r²SCAN single point, 2 runs (17 atoms): 14 s (5×5×5 k-mesh, light settings) and 20 s (3×3×3 k-mesh, spin-polarised) on 4 vCPUs (AMD EPYC).", "r²SCAN single point, 15 runs (spin-polarised): from 15 s (17 atoms, 5×5×5 k-mesh, light settings) to 47 s (34 atoms, 96 k-points) on 16 vCPUs (AMD EPYC), summing to 6.6 min.", "r²SCAN relaxation, 2 runs (spin-polarised): 38 s (17 atoms, 5×5×5 k-mesh, 6 steps) and 52 s (34 atoms, 48 k-points, 4 steps) on 16 vCPUs (AMD EPYC).", "r²SCAN single point with band energies (34 atoms, 96 k-points, bands at 63 k-points, spin-polarised): 1.8 min on 16 vCPUs (AMD EPYC).", "Together these used 2.7 vCPU-hours."]}}